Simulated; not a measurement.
{"title": "HBr splitting its H–Br bond, from starts over ZrBr and O, on bare monoclinic ZrO₂(001) (after 1 HBr)", "sort": "a cation's further halogenation", "process": "chemical etching, by neutral molecules or atoms in a vacuum, with no ions, light or solvent", "equation": "*ZrBr + HBr(g) → *ZrBr–Br + H (on 1 O), where Br99 is shared with Zr87", "notation": "A star marks an atom that is bound to the rest of the solid, a dot a dangling bond, and (g) one molecule or atom in the gas. A cation is written with every halogen that touches it, shared ones included, and without its other anions, so that isn't its valence.", "surface": "bare monoclinic ZrO₂(001). The surface had already been through *Zr + *O + HBr(g) → *Zr–Br + *O–H. Each earlier step gave the lowest such product that a search found, whatever its barrier.", "molecules": ["HBr, hydrogen bromide"], "series": [{"series": "A molecule parts over two of the surface's atoms (the etchant: HBr; the proton's relay: none; the earlier steps: 1 × HBr on one cation; the atoms to which its halves are drawn: a cation and O)", "what_changes": "the surface and its site", "here": "bare monoclinic ZrO₂(001); Zr and O"}, {"series": "A molecule parts over two of the surface's atoms (the etchant: HBr; the proton's relay: none; the surface: bare monoclinic ZrO₂(001); the atoms to which its halves are drawn: Zr and O; the earlier steps' gas: HBr)", "what_changes": "the number of earlier steps on that atom", "here": "1"}, {"series": "A molecule parts over two of the surface's atoms (the etchant: HX; the proton's relay: none; the surface: bare monoclinic ZrO₂(001); the earlier steps: 1 × HX on one Zr; the atoms to which its halves are drawn: Zr and O)", "what_changes": "the halogen X", "here": "Br"}], "method": {"slab": "The slab was cut from the bulk crystal, with 4 trilayers, of which the lowest is held. Its back is bare and relaxed. For this record DFT relaxed all but the 24 held atoms of the slab's 98 (Zr₃₂HO₆₄Br), in a periodic cell of 10.26 by 10.46 Å at 90° (1.07 nm²) that is 25 Å high. The cell's sides and the held atoms' places were set beforehand, with our DFT code, another plane-wave PAW code.", "dft": "Plane-wave PAW DFT in VASP 6.6.1, with a cutoff of 500 eV, the Γ point alone, Gaussian smearing of 0.01 eV and a dipole correction. Each gas is one molecule in a box, at the same cutoff. The PAW datasets are VASP's Br_GW, H_GW, O_GW_new and Zr_sv_GW, whose projectors are applied in real space on slabs. Structures were converged on r²SCAN+rVV10's own forces, to 0.03 eV/Å unless a doubt says otherwise, by our optimiser, in which a learned potential only chooses the next point. Each energy is then a single point from a fresh start, with its total moment held at a whole number. Where a closed shell on a slab had orbitals that polarise easily, or a narrow gap, a start with opposed moments was tried too, and a triplet if that won, if the gap was narrow or, in r²SCAN+rVV10, if one atom had filled and empty levels close together. A molecule with a small gap was tried at other total moments. Other methods began from r²SCAN+rVV10's moments, and on a slab kept an open shell's total. The lowest state is given, and that search can miss a lower one. The values in HSE06-D3(BJ), rev-vdW-DF2 and RPBE are such single points on r²SCAN+rVV10's structures, and not those methods' own minima or saddles. RPBE has no dispersion term, so can put a state that dispersion binds, as it does a large adsorbed molecule, far too high. Short launches in RPBE start each run, seed its spins, and print the charges of r²SCAN+rVV10's orbitals, which they then hold still. Their energies and forces, of which VASP can warn, aren't used. HSE06's exact exchange is on VASP's coarser grid (PRECFOCK = Fast), which by an estimate puts about 1% of such cases off by 0.02 to 0.05 eV, or over 10% of a small value.", "search": "Paths were searched with the potential PET-MAD (PET-MAD-S 1.6, learned from r²SCAN without spin), with D3(BJ) added. From 6 choices of reacting atoms it relaxed 103 poses with the bonds half made, tried to climb from 10 of them to saddles, and drove the bonds from 10 other starts, and found 7 paths, repeats included. The choices were of these sorts: over two bonded atoms; over two atoms that aren't bonded. 4 of the lowest paths were then tried in DFT. The record gives one that runs downhill from the gas if there is one, and otherwise the lowest, preferring those without side reactions. Each saddle has a negative curvature in DFT, and was followed down on both sides. A lower path, or another reaction altogether, may exist. Any barrier between the gas and the path's start wasn't searched for in DFT. Beside those counts, a second search from 29 new starts, with another learned potential, offered DFT one further path.", "zero_point_terms": "They are harmonic, from the vibrations of 10 atoms at and around the reacting bonds, with all the others held. DFT's are from central differences of 0.03 Å, which soften the turning of an X–H, so that a free H₂'s or HF's reads up to about 200i cm⁻¹. "}, "known_errors": ["This sort of step hasn't been checked against measurements. Where 17 saddles from the same search were set against experiments, mostly for small molecules on silicon and metals, r²SCAN+rVV10's energy from the gas was off by 0.38 eV on average (70% of their mean size), and too low in 16. These checks, and any counts of repeated searches, are from calculations in our DFT code, another code. The quickest 26 of 28 steps that were searched afresh in both codes had the same sort of outcome, though in one a search found only a part of the path. Their r²SCAN+rVV10 barriers and other energies differed by a mean 0.018 eV (under 2%), and by at most 0.05 eV but for two reaction energies (0.13 and 0.28 eV), whose searches probably found different products. The other 2 weren't compared.", "In a random 44 steps with a whole barrier, a harder search from another seed moved that by a mean 0.04 eV (3%), and lowered no highest saddle by over 0.05 eV, but in two it found only a barrier 0.3 or 0.5 eV (5 or 48%) higher. Of eight with a partial or stray path, it lowered one by 1.05 eV (75% of those barriers' mean). Of 11 with no barrier, it gave a saddle in one. ", "Energies are electronic ones, extrapolated to no smearing, with no zero-point, thermal or entropy terms and no spin–orbit coupling. They hold for this slab and coverage, and the slab's size wasn't varied for this case.", "A surface that earlier steps prepared may not be in its lowest form. "], "doubts": ["Some of these results are doubtful; see the notes after them."], "reacting_bonds": {"mechanism_searched": "The molecule's Br goes to Zr. Its H is drawn towards O, but may end elsewhere.", "site_and_mechanism": "over two bonded atoms", "bonds_to_form": ["Zr81–Br99"], "bonds_to_break": ["Br99–H100"], "pairs_that_the_search_drew_together": ["O89–H100"], "bonds_free_to_break_or_stay": ["Zr81–O89"]}, "outcome": "One saddle was found on the path.", "values": [{"quantity": "barrier", "definition": "The energy of the saddle less that of the adsorbed complex. The path itself starts 0.16 eV above the latter, and no barrier between those two was calculated.", "eV": {"r²SCAN+rVV10": 0.22, "HSE06-D3(BJ)": 0.21, "rev-vdW-DF2": 0.2, "RPBE": 0.06}, "agreement": "The slab's 3 methods with dispersion span 0.02 eV, or 9% of r²SCAN+rVV10's value.", "zero_point_term_to_add_eV": {"r²SCAN+rVV10": -0.02}}, {"quantity": "saddle's energy from the gas", "definition": "The energy of the saddle less that of the reactants apart. It's negative where the saddle lies below the gas's level.", "eV": {"r²SCAN+rVV10": -0.29, "HSE06-D3(BJ)": -0.34, "rev-vdW-DF2": -0.24, "RPBE": 0.18}, "agreement": "The slab's 3 methods with dispersion agree on the sign, and span 0.10 eV, or 34% of r²SCAN+rVV10's value. RPBE, without dispersion, has the opposite sign to r²SCAN+rVV10.", "zero_point_term_to_add_eV": {"r²SCAN+rVV10": 0.02}}, {"quantity": "reverse barrier", "definition": "The energy of the saddle less that of the path's end.", "eV": {"r²SCAN+rVV10": 1.07, "HSE06-D3(BJ)": 1.14, "rev-vdW-DF2": 0.93, "RPBE": 0.47}, "agreement": "The slab's 3 methods with dispersion span 0.21 eV, or 20% of r²SCAN+rVV10's value.", "zero_point_term_to_add_eV": {"r²SCAN+rVV10": -0.13}}, {"quantity": "largest rise", "definition": "Each method's own largest rise from one state to a later one, between the reactants and the products, among the states that it calculated. In r²SCAN+rVV10 it's from the adsorbed complex to the saddle.", "eV": {"r²SCAN+rVV10": 0.22, "HSE06-D3(BJ)": 0.21, "rev-vdW-DF2": 0.2, "RPBE": 0.18}, "agreement": "The slab's 3 methods with dispersion span 0.02 eV, or 9% of r²SCAN+rVV10's value.", "zero_point_term_to_add_eV": {"r²SCAN+rVV10": -0.02}}, {"quantity": "adsorption energy", "definition": "The energy of the adsorbed complex less that of the reactants apart. It's negative where the gas binds, before it reacts. Only places near the reacting sites were searched.", "eV": {"r²SCAN+rVV10": -0.51, "HSE06-D3(BJ)": -0.55, "rev-vdW-DF2": -0.43, "RPBE": 0.11}, "agreement": "The slab's 3 methods with dispersion agree on the sign, and span 0.12 eV, or 24% of r²SCAN+rVV10's value. RPBE, without dispersion, has the opposite sign to r²SCAN+rVV10.", "zero_point_term_to_add_eV": {"r²SCAN+rVV10": 0.04}}, {"quantity": "reaction energy", "definition": "The energy of the path's end less that of the reactants apart. It's negative where the step releases energy. The product is the minimum in which this path ends, and may not be the lowest.", "eV": {"r²SCAN+rVV10": -1.36, "HSE06-D3(BJ)": -1.48, "rev-vdW-DF2": -1.17, "RPBE": -0.29}, "agreement": "The slab's 3 methods with dispersion agree on the sign, and span 0.31 eV, or 23% of r²SCAN+rVV10's value. RPBE, without dispersion, has the same sign as r²SCAN+rVV10.", "zero_point_term_to_add_eV": {"r²SCAN+rVV10": 0.15}}], "rate_constants": {"about": "log₁₀ of rates in s⁻¹ over one saddle at one site, by harmonic transition-state theory. Each takes its method's energies, and r²SCAN+rVV10's quantum vibrations of the atoms that the zero-point terms cover, with those under 50 cm⁻¹ raised to that. The spread is that of the methods with dispersion. It isn't the whole error, since tunnelling, other paths, anharmonic motion and the other atoms' entropy are left out. None is given where a barrier is too low for the theory, or from a molecule that the method binds by under 3kT. They haven't been checked against measurements, and aren't rates of growth or etching.", "tables": [{"of": "From the adsorbed complex over the saddle. The molecule can desorb instead, so this doesn't rank gases by how readily they react.", "rates": [{"celsius": 25, "log10_per_second": {"r²SCAN+rVV10": 9.2, "HSE06-D3(BJ)": 9.4, "rev-vdW-DF2": 9.7, "RPBE": null}, "spread_in_decades": 0.5}, {"celsius": 250, "log10_per_second": {"r²SCAN+rVV10": 10.8, "HSE06-D3(BJ)": 10.9, "rev-vdW-DF2": 11.1, "RPBE": null}, "spread_in_decades": 0.3}, {"celsius": 600, "log10_per_second": {"r²SCAN+rVV10": 11.7, "HSE06-D3(BJ)": 11.7, "rev-vdW-DF2": 11.8, "RPBE": null}, "spread_in_decades": 0.1}]}, {"of": "Backwards from the path's end over the saddle.", "rates": [{"celsius": 25, "log10_per_second": {"r²SCAN+rVV10": -2.1, "HSE06-D3(BJ)": -3.4, "rev-vdW-DF2": 0.2, "RPBE": 7.9}, "spread_in_decades": 3.6}, {"celsius": 250, "log10_per_second": {"r²SCAN+rVV10": 4.9, "HSE06-D3(BJ)": 4.2, "rev-vdW-DF2": 6.3, "RPBE": 10.7}, "spread_in_decades": 2.1}, {"celsius": 600, "log10_per_second": {"r²SCAN+rVV10": 8.7, "HSE06-D3(BJ)": 8.3, "rev-vdW-DF2": 9.5, "RPBE": 12.2}, "spread_in_decades": 1.2}]}]}, "notes": ["A separate search over sites and conformers found no product of this equation alone that lies more than 0.05 eV below this path's.", "In the potential, 4 of the 7 paths that were found reached the product with no saddle.", "The first search's path had its top at -0.29 eV from the reactants apart in r²SCAN+rVV10, and a saddle at which none of the step's bonds was clearly changing. So the search was repeated from another seed. That gave a path whose saddles and end reach -0.29 eV, and whose end, which may be no minimum or may have reacted further, lies at -1.36 eV. It was less sound or not clearly better, so this record gives the first. The first's end lies at -1.36 eV."], "states": {"about": "All of these are r²SCAN+rVV10's, unless a key names another method. An atom's number is its place in the cell, and a bonded neighbour is any atom within about 1.3 times the sum of the covalent radii, which at a saddle can be a mere contact. Energies count from the surface before the step, with any arriving gas far away. An imaginary wavenumber is from DFT's curvature along a direction that the optimiser's model gave, so its size is roughly a lower limit. Stiff vibrations are the harmonic ones above 1300 cm⁻¹, of the atoms around the reacting bonds alone. A slab's gap and edges are those of the whole thin slab at its k-points, surface states and underside included, so they aren't the material's own. Where a molecule has no bound empty level, its LUMO is a state of its box. The dipole is the whole cell's, and is positive where its positive end is on top. Bader's charges are from VASP's smooth valence density, in basins that critic2 found, and in tests lay up to 0.23 e from those of our DFT code (about 6% of Si's, and 10% of H's). ", "in_order": [{"state": "the surface before the step", "is": "a minimum", "lengths_Å": {"Zr81–O89": 1.97}, "bonded_neighbours_Å": {"Zr81": "O89 1.97, O79 2.02, O73 2.10, O65 2.15, O69 2.38, Br97 2.63", "O89": "Zr81 1.97, Zr88 1.99"}, "bader_charges_e": {"Zr81": 2.58, "O89": -1.24}, "gap_eV": {"r²SCAN+rVV10": 3.92, "HSE06-D3(BJ)": 4.85}, "band_edges_from_the_vacuum_eV": {"r²SCAN+rVV10": {"highest_filled": -7.57, "lowest_empty": -3.65}, "HSE06-D3(BJ)": {"highest_filled": -8.16, "lowest_empty": -3.3}}, "dipole_e_Å": -0.17, "angles_deg": {"Zr81–O89–Zr88": 127}}, {"state": "the arriving gas", "is": "a molecule of HBr", "lengths_Å": {"Br99–H100": 1.42}, "stiff_vibrations_per_cm": [2650], "bonded_neighbours_Å": {"Br99": "H100 1.42", "H100": "Br99 1.42"}, "bader_charges_e": {"Br99": -0.13, "H100": 0.13}, "homo_lumo_gap_eV": {"r²SCAN+rVV10": 6.77, "HSE06-D3(BJ)": 7.31}}, {"state": "the adsorbed complex", "is": "a minimum off the path, the lowest that was found with the gas whole, which may lie at another site", "energy_eV": -0.51, "lengths_Å": {"Br99–H100": 1.43, "Br99–Zr86": 3.1, "Br99–Zr84": 3.61}, "stiff_vibrations_per_cm": [2540], "bonded_neighbours_Å": {"Zr84": "O96 1.99, O92 2.01, O78 2.02, O76 2.12, O72 2.24, O68 2.53", "Zr86": "O94 1.99, O78 2.01, O91 2.10, O73 2.12, O70 2.23, Br99 3.10", "Br99": "H100 1.43, Zr86 3.10", "H100": "Br99 1.43"}, "bader_charges_e": {"Zr84": 2.62, "Zr86": 2.61, "Br99": -0.14, "H100": 0.2, "sum over the atoms from the gas": 0.05}, "gap_eV": {"r²SCAN+rVV10": 3.94, "HSE06-D3(BJ)": 4.95}, "dipole_e_Å": -0.02, "other_bonds_since_the_reactants": "Zr86–Br99 formed"}, {"state": "the path's start", "is": "a minimum", "energy_eV": -0.35, "lengths_Å": {"Zr81–Br99": 4.0, "Br99–H100": 1.46, "O89–H100": 3.28, "Zr81–O89": 1.96}, "other_bonds_since_the_reactants": "Zr87–Br99 formed"}, {"state": "the saddle", "is": "a saddle", "energy_eV": -0.29, "lengths_Å": {"Zr81–Br99": 4.26, "Br99–H100": 1.43, "O89–H100": 2.8, "Zr81–O89": 1.98}, "angles_deg": {"H100–Br99–Zr81": 44, "O89–Zr81–Br99": 67}, "imaginary_wavenumber_per_cm": 211, "stiff_vibrations_per_cm": [2533], "bonded_neighbours_Å": {"Zr81": "O89 1.98, O79 2.02, O73 2.11, O65 2.13, O69 2.34, Br97 2.65", "O89": "Zr81 1.98, Zr88 1.99", "Br99": "H100 1.43", "H100": "Br99 1.43"}, "bader_charges_e": {"Zr81": 2.58, "O89": -1.25, "Br99": -0.16, "H100": 0.17, "sum over the atoms from the gas": 0.01}, "gap_eV": {"r²SCAN+rVV10": 3.76, "HSE06-D3(BJ)": 4.7}, "dipole_e_Å": -0.09}, {"state": "the path's end", "is": "a minimum", "energy_eV": -1.36, "lengths_Å": {"Zr81–Br99": 2.92, "Br99–H100": 2.69, "O89–H100": 0.97, "Zr81–O89": 2.23}, "stiff_vibrations_per_cm": [3704], "bonded_neighbours_Å": {"Zr81": "O79 2.03, O65 2.11, O73 2.12, O69 2.19, O89 2.23, Br97 2.78, Br99 2.92", "O89": "H100 0.97, Zr88 2.09, Zr81 2.23", "Br99": "Zr87 2.87, Zr81 2.92", "H100": "O89 0.97"}, "bader_charges_e": {"Zr81": 2.6, "O89": -1.38, "Br99": -0.65, "H100": 0.68, "sum over the atoms from the gas": 0.03}, "gap_eV": {"r²SCAN+rVV10": 3.21, "HSE06-D3(BJ)": 4.11}, "dipole_e_Å": -0.2, "other_bonds_since_the_reactants": "Zr86–Br97 and Zr87–Br99 formed"}]}, "structures": {"about": "Positions in Å of the reacting groups and the atoms that hold them, with the vacuum along +z. The minima and saddles are r²SCAN+rVV10's. The slab is periodic in its plane, so two bonded atoms may be printed a cell apart.", "the path's start": "O65 0.71 3.76 13.05; O69 2.75 1.33 13.41; O73 3.16 3.93 13.90; O79 0.10 1.54 14.36; Zr81 1.58 2.85 14.77; Zr87 -1.19 0.25 15.16; Zr88 -0.88 5.36 14.96; O89 0.50 4.15 15.75; Br97 3.13 2.38 16.92; Br99 -0.23 1.40 18.03; H100 1.18 1.70 17.82", "the saddle": "O65 0.71 3.78 13.05; O69 2.76 1.33 13.42; O73 3.16 3.95 13.88; O79 0.11 1.54 14.36; Zr81 1.59 2.86 14.76; Zr87 -1.20 0.25 15.14; Zr88 -0.88 5.38 14.96; O89 0.44 4.13 15.76; Br97 3.11 2.60 16.92; Br99 -0.11 1.16 18.29; H100 0.56 2.37 17.94", "the path's end": "O65 0.75 3.75 13.16; O69 2.76 1.31 13.50; O73 3.19 3.89 13.87; O79 0.14 1.50 14.20; Zr81 1.66 2.72 14.77; Zr87 -1.08 0.29 15.19; Zr88 -1.04 5.50 14.93; O89 0.34 4.19 15.80; Br97 3.21 3.51 16.93; Br99 0.65 1.41 17.18; H100 0.48 4.06 16.75"}, "notes_on_the_results": {"doubts": ["Another proposed path, which might be lower, came to nothing in DFT. A fragment took another site first.", "At the saddle none of the step's own bonds is clearly forming or breaking: each is either well beyond a bond's length or little changed by the unstable mode, in which H100 moves most. So it's either a very loose saddle or that of another motion on the way, such as a group's turning. Values that rest on it are this path's, and a better path may lie lower."]}, "run_times": ["search for the lowest product with the learned potential PET-MAD and D3(BJ), 2 runs (98 to 100 atoms): 296 to 299 s each on 16 vCPUs (AMD EPYC, Intel Xeon).", "r²SCAN+rVV10 relaxation in VASP, with the learned potential PET-MAD choosing the steps, 22 runs (96 to 100 atoms): 306 to 2,722 s each on 32 vCPUs (AMD EPYC, Intel Xeon).", "r²SCAN+rVV10 single point in VASP, after a rough start in RPBE, 28 runs (96 to 100 atoms): 192 to 597 s each on 32 vCPUs (AMD EPYC, Intel Xeon).", "r²SCAN+rVV10 relaxation of a molecule in VASP, with the learned potential PET-MAD choosing the steps (2 atoms): 61 s on 8 vCPUs (AMD EPYC).", "r²SCAN+rVV10 single point of a molecule in VASP, after a rough start in RPBE (2 atoms): 95 s on 8 vCPUs (AMD EPYC).", "relaxations with the learned potential PET-MAD and D3(BJ) (98 atoms): 249 s on 8 vCPUs (AMD EPYC).", "search for the step's paths with the learned potential PET-MAD and D3(BJ), 2 runs (100 atoms): 2,058 to 3,911 s each on 16 vCPUs (AMD EPYC, Intel Xeon).", "starts for a second search with the learned potential PET-MAD and D3(BJ), 2 runs (100 atoms): 253 to 274 s each on 8 vCPUs (AMD EPYC).", "searches for saddles and their ends with a learned potential, and not DFT, 2 runs (100 atoms): 52 to 128 s each on one shared H100.", "single points on a second search's paths with the learned potential PET-MAD and D3(BJ), 2 runs (100 atoms): 65 to 94 s each on 4 vCPUs (AMD EPYC, Intel Xeon).", "r²SCAN+rVV10 search for saddles and their ends in VASP, with the learned potential PET-MAD choosing the steps, 2 runs (100 atoms): 22,730 to 28,070 s each on 32 vCPUs (AMD EPYC, Intel Xeon).", "rev-vdW-DF2 single point of a molecule in VASP, after a rough start in RPBE (2 atoms): 32 s on 8 vCPUs (AMD EPYC).", "RPBE single point of a molecule in VASP, after a rough start in RPBE (2 atoms): 15 s on 8 vCPUs (AMD EPYC).", "HSE06-D3(BJ) single point of a molecule in VASP, after a rough start in RPBE (2 atoms): 23 s on 8 vCPUs (AMD EPYC).", "rev-vdW-DF2 single point in VASP, after a rough start in RPBE, 8 runs (98 to 100 atoms): 174 to 524 s each on 16 vCPUs (AMD EPYC, Intel Xeon).", "RPBE single point in VASP, after a rough start in RPBE, 8 runs (98 to 100 atoms): 157 to 215 s each on 16 vCPUs (AMD EPYC, Intel Xeon).", "HSE06-D3(BJ) single point in VASP, after a rough start in RPBE, 8 runs (98 to 100 atoms): 530 to 785 s each on 32 vCPUs (AMD EPYC, Intel Xeon).", "r²SCAN+rVV10 force constants by finite differences in VASP, 8 runs (98 to 100 atoms): 3,793 to 5,679 s each on 32 vCPUs (AMD EPYC, Intel Xeon).", "r²SCAN+rVV10 force constants by finite differences in VASP (2 atoms): 238 s on 8 vCPUs (AMD EPYC)."]}